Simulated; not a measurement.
{"formula": "KNiBr3", "space_group": "Pnma", "property": "altermagnetism and spin splitting", "method": {"name": "r²SCAN+U+rVV10 (U = 2.4 eV on Ni)", "program": "dft", "known_error": "Its classing of a given order agreed with a second analysis for all 137 antiferromagnets in our tests, so it is as sure as the calculated order and structure."}, "notes": ["In the calculated order, spins are parallel out to 6.65 Å, and opposed in all of the Ni–Ni pairs at 6.70 Å and in half at 7.39 Å. The real crystal's pattern can be another.", "The remaining notes are on the crystal's structure and ground state.", "In our tests on five chlorides and bromides, the gap in r²SCAN with a U was up to 1.5 eV too narrow.", "r²SCAN+U+rVV10 can choose the wrong magnetic order, or give one to a crystal that really has none."], "caution": "Some of these results are doubtful; see the notes after them.", "values": {"is_altermagnet": false, "largest_spin_moment_within_a_sphere_μB": 1.64, "best_other_order_less_best_altermagnet_meV_per_magnetic_atom": -0.2}, "structure": {"cell": {"a": 9.067, "b": 3.865, "c": 14.814}, "sites": [["K", "4c", 0.0629, 0.25, 0.1733], ["Ni", "4c", 0.3427, 0.25, 0.9468], ["Br", "4c", 0.2252, 0.25, 0.7949], ["Br", "4c", 0.3237, 0.25, 0.5032], ["Br", "4c", 0.4775, 0.25, 0.0994]], "relaxed_in": "r²SCAN+U+rVV10 (U = 2.4 eV on Ni)", "starting_structure": "a guess, made by putting other elements into another crystal's structure, and relaxing or resizing it with learned potentials"}, "ground_state": {"method": "r²SCAN+U+rVV10", "program": "dft", "energy_above_hull_meV_per_atom": 4, "magnetic_order": "antiferromagnetic"}, "notes_on_the_results": {"notes": ["It isn't an altermagnet, since a translation takes one spin's atoms to the other's, which makes the two spins' bands the same at every k-point. Of the orders that were searched, the best altermagnet lies within 0.5 meV per Ni of it, which is too close to rank. That compares the best order of each sort on the structure and k-points of the search's rougher runs, and so leaves out what each gains by relaxing. The two oppose about the same shares of the near pairs of spins, so a list of orders by those shares may show them as one."]}}